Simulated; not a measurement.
{"formula": "CuGaGeS4", "space_group": "I-4", "property": "Pockels effect", "method": {"name": "r²SCAN perturbation theory for χ⁽²⁾, the Raman tensors, the Born charges and the vibrations at Γ, in a clamped cell at 0 K and at low optical frequency", "program": "The DFT code, with our own scripts for combining those by Veithen, Gonze and Ghosez's formula", "known_error": "In our tests on ten bulk crystals with gaps over 1.5 eV in r²SCAN, a main entry was typically 16% from the measured one and 0.6 to 1.3 times it, but three or four times off against films of AlN and GaN, and other entries were rougher."}, "notes": ["r is in Voigt's notation, with x, y and z along a, b and c. Symmetry gives the entries that aren't listed, and all change sign in the inverted crystal.", "Each largest value is over all polarisations of the light and directions of the field. The field's sense, which isn't given, is the one that makes r positive, and its parts' signs follow that.", "A field E changes the refractive index n by −n³rE/2.", "Copper's filled 3d levels lie too high in r²SCAN, which often makes the gap far too narrow, so the electrons' response may be several times too large.", "The remaining notes are on the crystal's structure and ground state.", "r²SCAN puts Cu's and Ag's filled d levels too high, so such a compound's gap is typically 0.6 to 1.1 eV too narrow, and can close."], "structure": {"cell": {"a": 5.246, "c": 10.254}, "sites": [["Cu", "2a", 0, 0, 0], ["Ga", "2c", 0, 0.5, 0.25], ["Ge", "2b", 0, 0, 0.5], ["S", "8g", 0.2367, 0.2533, 0.6278]], "relaxed_in": "r²SCAN", "starting_structure": "a calculated one, made by putting other elements into a structure from the Materials Project or the Crystallography Open Database and relaxing it with the learned potential PET-OMat"}, "values": {"largest_r_pm_per_V": 3.04, "largest_n3r_pm_per_V": 56.8, "largest_n3r_over_the_permittivity_along_the_field_pm_per_V": 5.96, "of_the_largest_r": {"light_polarised": "at θ = 55° from z and φ = 39° from x", "field": "at θ = 54° from z and φ = 42° from x", "electrons_part_pm_per_V": 2.21, "ions_part_pm_per_V": 0.83, "clamped_permittivity_along_the_field": 9.57, "vibrations_that_give_most": [{"frequency_cm-1": 238, "part_pm_per_V": 0.51, "kinetic_energy": "59% on S, 22% on Ge and 16% on Cu"}, {"frequency_cm-1": 223, "part_pm_per_V": 0.48, "kinetic_energy": "69% on S and 22% on Cu"}, {"frequency_cm-1": 383, "part_pm_per_V": -0.27, "kinetic_energy": "73% on S and 27% on Ge"}]}, "r_pm_per_V": {"r41": -2.59, "r63": -2.59, "r13": -0.59, "r51": -0.43}, "electrons_parts_pm_per_V": {"r41": -1.86, "r63": -1.78, "r13": -0.6, "r51": -0.62}, "ions_parts_pm_per_V": {"r41": -0.73, "r63": -0.81, "r13": 0.01, "r51": 0.19}, "refractive_indices_for_light_polarised": {"across c": 2.671, "along c": 2.614}}, "ground_state": {"method": "r²SCAN", "program": "dft", "energy_above_hull_meV_per_atom": 2, "magnetic_order": "none"}, "notes_on_the_results": {"notes": ["The electrons' response keeps r²SCAN's own gap, which is about 1.9 eV on its k-mesh, though a mesh can miss the band edges. The cell is clamped, as above its acoustic resonances, so the part that a piezoelectric strain adds is left out.", "The product n³r is largest for about the same light and field as r.", "The ratio of n³r to the clamped permittivity along the field is largest for about the same light and field as r."]}, "run_times": {"this_property": ["r²SCAN DFPT Raman tensors and χ⁽²⁾ with their ground state (7 atoms, 5×5×5 k-mesh, further k-points of its own for the field's response): 2.5 min on 16 vCPUs (AMD EPYC).", "r²SCAN DFPT Γ-point phonons, permittivity and Born charges with their ground state (7 atoms, 5×5×5 k-mesh, further k-points of its own for the field's response): 20 s on 16 vCPUs (AMD EPYC).", "Together these used 45 vCPU-minutes."]}}